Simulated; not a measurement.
{"step": "RuCl2(CO)2* → RuCl2(CO)* + CO*", "covered_by": "I*, 5 in the cell, or 4.9 a nm²", "face": "Ru(0001)", "about": "Part of a network of reactions for the thermal atomic layer deposition of Ru on itself. The slab was cut from the crystal at rev-vdW-DF2's lattice (a = 2.711, c = 4.276 Å), and is 6.4 Å thick, with its lowest 50% of atoms held. In rev-vdW-DF2's tests of this slab with Cl, CO and an adatom, a finer k-mesh than the energies' moved an energy of adsorption by up to 0.01 eV (0.5%), a wider cell (where the site was the same) by 0.01 eV (0.6%), and more held layers by 0.07 eV (3.3%), where the percentages are of those energies' mean size.", "method": "Plane-wave PAW DFT in our DFT code. rev-vdW-DF2 made the structures and vibrations, from starts that learned potentials proposed, and r²SCAN+rVV10, optB88-vdW and RPBE are single points on those structures. optB88-vdW is close kin to rev-vdW-DF2, so their agreement shows little. RPBE has no dispersion, so it binds large fragments too weakly, to the slab and to each other. A star marks what is adsorbed. Energies are electronic, with no zero-point energy unless they say so. PET-MAD ran with D3 dispersion. The slab is Ru64, with its lowest 32 atoms held, in a cell of 1.02 nm² by 25 Å, with a dipole correction. Its k-mesh is 2×2 shifted for structures and 3×3 shifted for energies, which are extrapolated from a Gaussian smearing of 0.2 eV. Each energy had a search for lower electronic states. rev-vdW-DF2's also tested for a magnet, and the other methods have spin only where it found one. In a bond or a structure the slab's atoms are marked (s) and the layer's (l), and z is from the slab's highest atom under the layer alone. Atoms count as bonded within 1.22 times the sum of their covalent radii plus 0.1 Å, and hollows of different stacking aren't told apart. Wavenumbers are with the slab held still, so by the reduced mass the stretch of a bond to one of its atoms is too low, by up to about half where that atom is much the lighter. The layer is held still too, so the stretch of a heavy atom's bond to one of its light atoms can be several times too low. The layer's copies are spectators, and whatever the equation names is added to them. Every structure has that same count, which stay whole on the slab but are arranged anew, and its energy is taken against the layer alone, as its own search arranged it, which needn't be the lowest way. What is added can squeeze the spectators into the rest of a small cell, which can cost more than on a wide face at this coverage. Only a metal atom that is added, bare or in a complex, may bond to spectators, and not if one of its ligands is their like. Any other bond to one counts as another species, and so as another step. Whether such a layer would form, or last at a process's temperature, isn't tested here. Each reactant and product is at its lowest found, in a cell of its own with the whole layer.", "the_layer_alone_in_rev-vdW-DF2": {"copies_by_their_bonds": {"I to 3 Ru": 4, "I to 2 Ru": 1}}, "search": "The learned potential PET-MAD began 18 scans and 40 guesses with the bonds half made, tried tops in 80 further arrangements of the spectators, and refined the lowest. DFT tried 4 of its lowest paths, and a lower one may exist. Moves between sites, of the spectators too, are taken to be faster than the step.", "known_errors": ["Against 15 barriers of small molecules on Ru, Rh, Ir and NiAl, derived from measurements (three are those of functionals that match molecular beams, one of them RPBE), the mean absolute error was 0.41 eV (46% of the mean size) in rev-vdW-DF2, 0.50 (55%) in r²SCAN+rVV10, 0.35 (39%) in optB88-vdW and 0.16 (18%) in RPBE. On average rev-vdW-DF2 put the 7 from the gas 0.56 eV (77%) too low, the 5 splittings on the surface 0.29 eV (31%) too low and the 3 recombinations 0.28 eV (22%) too high. In rev-vdW-DF2, 29 differences between them of over 0.2 eV (0.87 on average) were 58% off, and 86% had the right sign. So rev-vdW-DF2 missed our pass mark (0.2 eV and 25%, with differences under 50% off and 85% right in sign). RPBE met it. Trends between faces are barely tested. No measured case had a halogen, a precursor or a large ligand, or was on Mo or a silicide.", "In all 26 whole reactions that were checked against tabulated enthalpies (of metal halides, carbonyls and RuO₄), all four methods put the way from the gaseous precursor to the film too far uphill, by a mean 1.6 to 1.9 eV a molecule (47% to 57% of the mean size). Their spread doesn't show this error, and how it's shared among the steps is unknown.", "That check is of clean faces. Among spectators only two values were checked, water's binding among O on Ru and CO's barrier to burning among O on Rh (with 0.44 of a layer, against the measured 0.5), and the mean absolute error was 0.18 eV (20% of the mean size) in rev-vdW-DF2, 0.33 (37%) in r²SCAN+rVV10, 0.18 (21%) in optB88-vdW and 0.27 (30%) in RPBE. These are too few for a pass.", "A lower arrangement may exist. A fragment that is no step's reactant has seldom had such a start.", "Of 161 random states and tops on covered faces, a search twice as long from another seed found one lower by over 0.1 eV for 29 (18%), by 1.12 eV at most, and only a higher one for 25. It found one for 1 of the 2 that had none.", "In 14 random cases with no spin in the narrower cells, VASP's r²SCAN+rVV10 gave the saddles' heights over their two ends within 0.008 eV of this program's on average (1.0% of their mean size), and 0.04 eV at worst."], "outcome": "The top is a saddle that was converged on DFT's forces, with a negative curvature along its mode. DFT relaxations from its two sides gave the structures before and after it. Those could stop at 0.05 eV/Å, so either may be a shelf and no true minimum.", "top_above_the_reactants_eV": {"covered": {"r²SCAN+rVV10": 0.75, "optB88-vdW": 0.79, "RPBE": 1.0}, "clean": {"rev-vdW-DF2": 0.51, "r²SCAN+rVV10": 0.54, "optB88-vdW": 0.52, "RPBE": 0.52}}, "top_above_the_products_eV": {"covered": {"r²SCAN+rVV10": 2.02, "optB88-vdW": 1.91, "RPBE": 2.09}, "clean": {"rev-vdW-DF2": 0.19, "r²SCAN+rVV10": 0.21, "optB88-vdW": 0.16, "RPBE": 0.26}}, "reaction_energy_eV": {"covered": {"rev-vdW-DF2": -1.16, "r²SCAN+rVV10": -1.27, "optB88-vdW": -1.11, "RPBE": -1.09, "range": "0.18 eV, 16% of their mean size (0.16 eV without RPBE)", "signs": "agree"}, "clean": {"rev-vdW-DF2": 0.32, "r²SCAN+rVV10": 0.33, "optB88-vdW": 0.36, "RPBE": 0.26}}, "rise_of_the_top_from_the_clean_face_eV": {"r²SCAN+rVV10": 2.63, "optB88-vdW": 2.34, "RPBE": 2.84, "signs": "agree"}, "rates": {"about": "By transition-state theory, at kT/h over the highest in free energy of the top and the two sides, with no tunnelling, diffusion or count of equivalent paths. Where two fragments meet, a constant is per site, and is to be multiplied by both coverages. The adsorbate's atoms vibrate harmonically on a rigid slab, with imaginary modes and those under 50 cm⁻¹ raised to that, which understates the entropy of what is loosely bound. They leave out the layer's own vibrations and the entropy of its arrangements.", "°C": [200, 300, 400], "forward": {"rev-vdW-DF2_zero_point_change_to_the_top_eV": -0.05, "rev-vdW-DF2_prefactor_over_the_top_at_300_°C_per_s": "3.2e+12", "log10_rate_constant_per_s": {"rev-vdW-DF2": [5.8, 7.0, 7.8], "r²SCAN+rVV10": [5.0, 6.3, 7.3], "optB88-vdW": [4.6, 6.0, 7.0], "RPBE": [2.3, 4.1, 5.4], "range": [3.5, 2.9, 2.4], "range_without_RPBE": [1.2, 1.0, 0.8]}}, "backward": {"rev-vdW-DF2_zero_point_change_to_the_top_eV": -0.03, "rev-vdW-DF2_prefactor_over_the_top_at_300_°C_per_s": "2.2e+12", "log10_rate_constant_per_s": {"rev-vdW-DF2": [-6.9, -3.5, -1.2], "r²SCAN+rVV10": [-8.9, -5.2, -2.6], "optB88-vdW": [-7.7, -4.1, -1.7], "RPBE": [-9.6, -5.8, -3.0], "range": [2.7, 2.3, 1.8], "range_without_RPBE": [2.0, 1.7, 1.4]}}}, "in_rev-vdW-DF2": {"apart": {"RuCl2(CO)2*": "Ru to 2 Ru; Cl to 1 Ru (×2); Ru to a spectator's I", "RuCl2(CO)*": "Ru to 2 Ru; Cl to 1 Ru (×2); Ru to a spectator's I (×2)", "CO*": "C to 1 Ru"}, "along_the_path": {"before": {"eV_against_the_top_on_the_structures_mesh": -0.35, "parting_Ru1–C2_Å": 2.04, "bonded": "Ru to 3 Ru; C to 1 Ru; Cl to 2 Ru; Cl to 1 Ru; Ru to a spectator's I"}, "top": {"eV_against_the_top_on_the_structures_mesh": 0.0, "parting_Ru1–C2_Å": 2.91, "bonded": "Ru to 3 Ru; C to 2 Ru; Cl to 2 Ru; Cl to 1 Ru; Ru to a spectator's I"}, "after": {"eV_against_the_top_on_the_structures_mesh": -0.08, "parting_Ru1–C2_Å": 3.23, "bonded": "Ru to 3 Ru; C to 3 Ru; Cl to 2 Ru; Cl to 1 Ru; Ru to a spectator's I"}}, "at_the_top": {"bonds_to_the_slab_Å": {"Ru1–Ru(s)": [2.7, 2.73, 2.73], "C2–Ru(s)": [1.92, 2.42], "Cl6–Ru(s)": [2.51, 2.52], "Cl7–Ru(s)": [2.47]}, "own_bonds_Å": {"C2–O3": 1.18, "Ru1–C4": 1.88, "C4–O5": 1.16, "Ru1–Cl6": 2.38, "Ru1–Cl7": 2.4}, "bader_charge_e": -0.97, "bader_charges_e": {"Ru1": 0.53, "C2": 0.7, "O3": -1.13, "C4": 0.91, "O5": -1.1, "Cl6": -0.42, "Cl7": -0.46}, "work_function_eV": {"the_layer_alone": 4.36, "with_it": 5.07}, "wavenumbers_cm-1": "156i 50 67 88 110 130 135 146 158 182 201 229 270 284 345 422 438 447 463 1784 1962", "to_the_nearest_spectators_Å": ["Ru1–I(l) 2.62", "Cl7–I(l) 3.39", "Cl7–I(l) 3.40"]}}, "notes": ["RuCl2(CO)2* is bound differently on the clean face (Ru to 3 Ru; C to 1 Ru (×2); Cl to 2 Ru (×2)), so the two faces' values are of unlike states."], "doubts": ["Some of these results are doubtful; see the notes after them."], "notes_on_the_results": {"doubts": ["In rev-vdW-DF2 1 of 5 starts of RuCl2(CO)* on the clean face didn't stay as they were. The lowest of those became RuCl(CO)* + Cl*, 0.30 eV below the given state, which may be short-lived.", "In rev-vdW-DF2 the minimum just after the top is shallow, and lies about 1.76 eV above the products' own states. The way on from there wasn't followed, so the barrier may be too low."]}, "run_times": ["a search for a fragment's layers with the learned potential PET-MAD (74 atoms): 681 s on 16 vCPUs (AMD EPYC).", "anneals by molecular dynamics, and relaxations with a learned potential, and not DFT (69 atoms): 105 s on one shared H100.", "relaxations with a learned potential, and not DFT (69 atoms): 1 s on one shared H100.", "rev-vdW-DF2 relaxation of a slab in our DFT code, 4 runs (69 atoms): 34 to 53 s each on 16 vCPUs (AMD EPYC).", "rev-vdW-DF2 single point on a slab in our DFT code, with a search for lower electronic states, 4 runs (69 to 76 atoms): 26 to 603 s each on 16 vCPUs (AMD EPYC, Intel Xeon).", "a search for a fragment's poses with the learned potential PET-MAD (71 atoms): 503 s on 16 vCPUs (AMD EPYC).", "a search for a step's saddles with the learned potential PET-MAD, 2 runs (71 to 76 atoms): 1,250 to 1,857 s each on 16 vCPUs (AMD EPYC).", "a search for a fragment's poses among spectators with the learned potential PET-MAD (76 atoms): 348 s on 16 vCPUs (AMD EPYC).", "rev-vdW-DF2 search for a saddle and its ends in our DFT code, with the learned potential PET-MAD choosing the steps (76 atoms): 2,995 s on 16 vCPUs (Intel Xeon).", "r²SCAN+rVV10 single point on a slab in our DFT code, with a search for lower electronic states, 2 runs (69 to 76 atoms): 163 to 192 s each on 16 vCPUs (AMD EPYC, Intel Xeon).", "optB88-vdW single point on a slab in our DFT code, with a search for lower electronic states, 2 runs (69 to 76 atoms): 52 to 63 s each on 16 vCPUs (AMD EPYC, Intel Xeon).", "RPBE single point on a slab in our DFT code, with a search for lower electronic states, 2 runs (69 to 76 atoms): 60 to 62 s each on 16 vCPUs (AMD EPYC, Intel Xeon).", "rev-vdW-DF2 force constants of an adsorbate by finite differences in our DFT code, 2 runs (76 atoms): 298 to 565 s each on 16 vCPUs (AMD EPYC, Intel Xeon)."]}